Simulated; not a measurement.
{"material": "Pt₃Sn(111) on PbO(001) (litharge structure)", "family": "metal films on oxides and halides", "design": {"metal": "Pt3Sn(111)", "substrate": "PbO(001)"}, "interface": "Pt₃Sn(111) on PbO(001) (litharge structure)", "metal_structure": "L1₂", "model": "A clean film on a clean face, at 0 K. It is strained to a common cell with at least six of its atoms to a layer, and never to a smaller one or a multiple of that, even where the two lattices match, so it usually meets the face at many different sites. The work of adhesion is the work to part them, or twice the metal's surface energy if that is less. The contact angle follows from it by the Young–Dupré equation.", "method": "r²SCAN+rVV10 with PAW at 450 eV, in the DFT code. The learned potential PET-MAD searched for the face's reconstruction and the film's placing, and DFT relaxed the lowest that it found, with the ceramic's lower half held and the film's outer layers rigid. There is no dipole correction. Each material's crystal and surface energy, and an insulator's band edges, were calculated once beforehand, and aren't among this design's timed runs.", "check_against_measurements": {"summary": "The work of adhesion was compared with published wetting, mostly read at second hand (Harding 1970, Ogino 1973, Li 1992, Gladkikh 2015, and others). Nearly all is of liquid drops, whose works were divided by 0.78, the median ratio of the liquids' measured tensions to the calculated surface energies. On 46 pairs, changes were 0.73 J/m² off, against 0.84 for predicting none, but changes of substrate alone were no better than predicting none, and Fe, Co and Ni on silica came out about 1 J/m² too low. So the least change is supported only for a change of metal. A single contact angle, fitted to all pairs, does better, at 0.60. Pairs that reacted in the laboratory were left out, though some are allowed here, such as Ti on MgO. The angle was not scored, and the height and the barrier are unchecked. Three pairs that were found later, on Y₂O₃ and BaTiO₃, were missed by 0.4 to 0.6 J/m², and leave those figures nearly as they are. Only 16 of the listed crystals were compared, so the rest are unchecked, as are films of Sb, Bi and compounds.", "properties": {"work of adhesion": {"bar": "missed, with an error in a change of 0.73 J/m² where at most 0.45 was allowed, and 73% of signs right where 80% were needed", "least_change_taken_as_resolved": "0.8 J/m²"}}, "failed": {"a work of adhesion's change between two substrates": "an error in a change of 0.68 J/m², against a bar of 0.45 and 0.60 for predicting no change"}}, "known_limit": "The work to part is the strained film's, while the metal's surface energy is the unstrained one. The contact angle, the cap on the work of adhesion and any interface energy therefore mix the two, and may be biased where the strain changes the film's area by over 5%, as it does in this cell. The size of that bias wasn't calculated.", "warnings": ["A barrier below about 1 eV may be no barrier at all, since r²SCAN's Fermi level stops near its own conduction edge, which lies up to 0.8 eV below HSE06's.", "There is no spin–orbit coupling, which weakens the bonds of metallic bismuth, and lowers the conduction edge of a compound of lead or bismuth.", "The film is perfectly ordered, and none of its elements is let gather at a face. Its contact angle is only formal."], "work_of_adhesion_J_per_m2": 0.79, "work_to_part_J_per_m2": 0.79, "work_to_part_before_sides_relax_J_per_m2": 1.05, "work_to_part_by_PET_MAD_J_per_m2": 0.35, "contact_angle_degrees": 122, "metal_surface_energy_J_per_m2": 1.71, "ceramic_surface_energy_mean_of_both_faces_J_per_m2": 0.19, "first_layer_above_highest_ceramic_atom_angstrom": 2.6, "first_layer_to_nearest_ceramic_atom": {"Pt–Pb": {"least_angstrom": 2.71, "mean_angstrom": 3.02}, "Pt–O": {"least_angstrom": 3.78, "mean_angstrom": 4.05}, "Sn–Pb": {"least_angstrom": 3.43, "mean_angstrom": 3.5}, "Sn–O": {"least_angstrom": 3.63, "mean_angstrom": 3.87}}, "in_the_top_angstrom_of_a_cell_of_the_bare_face": "1 Pb", "area_angstrom2": 79.2, "film_principal_strains": [-0.0076, -0.0451], "angle_as_laid_between_film_shortest_in_plane_bond_and_face_shortest_repeat_degrees": 14.0, "k_mesh": [5, 2, 1], "electron_barrier_with_HSE06_edges_eV": 0.82, "ceramic_HSE06_gap_on_its_mesh_eV": 1.89, "barrier_range_over_the_middle_atoms_eV": 0.28, "barrier_definition": "The bulk's HSE06 conduction edge, lined up on the electrostatic potential at the slab's middle atoms, less the slab's r²SCAN+rVV10 Fermi level. The range is the span of those atoms' line-ups. That span is between single sites of a thin, relaxed slab, and isn't the mean's error. In 173 test designs the innermost atoms alone moved the mean by at most about 0.25 eV.", "bulk_HSE06_and_r2SCAN_edges_seconds_on_16_CPUs": 52, "crystals": ["PbO is indexed in P4/nmm, with a = 3.979 Å, c = 5.008 Å, as DFT relaxed it. It started from the Crystallography Open Database's entry 9012701, which PET-MAD relaxed first.", "Pt₃Sn is indexed in Pm-3m, with a = 4.010 Å, as DFT relaxed it. It started from the Crystallography Open Database's entry 1523555, which PET-MAD relaxed first."], "structure_relaxed_by_PET_MAD": {"cell_angstrom": [[3.979, 3.979, 0.0], [-11.937, 7.958, 0.0], [0.0, 0.0, 28.597]], "elements": ["Pb", "Pb", "Pb", "Pb", "Pb", "O", "O", "O", "O", "O", "O", "O", "O", "O", "O", "Pb", "Pb", "Pb", "Pb", "Pb", "Pb", "Pb", "Pb", "Pb", "Pb", "O", "O", "O", "O", "O", "O", "O", "O", "O", "O", "Pb", "Pb", "Pb", "Pb", "Pb", "Pt", "Pt", "Pt", "Pt", "Pt", "Pt", "Pt", "Pt", "Pt", "Sn", "Sn", "Sn", "Pt", "Pt", "Pt", "Pt", "Pt", "Pt", "Pt", "Pt", "Pt", "Sn", "Sn", "Sn", "Pt", "Pt", "Pt", "Pt", "Pt", "Pt", "Pt", "Pt", "Pt", "Sn", "Sn", "Sn", "Pt", "Pt", "Pt", "Pt", "Pt", "Pt", "Pt", "Pt", "Pt", "Sn", "Sn", "Sn"], "positions_angstrom": [[-7.959, 9.948, 5.5], [-3.98, 5.969, 5.5], [-7.959, 5.969, 5.5], [-0.001, 1.99, 5.5], [-0.001, 5.969, 5.5], [-7.96, 7.96, 6.695], [-3.981, 3.981, 6.695], [-3.981, 7.96, 6.695], [-0.002, 0.002, 6.695], [-0.002, 3.981, 6.695], [-5.97, 9.948, 6.697], [-1.992, 5.97, 6.697], [-5.97, 5.97, 6.697], [1.987, 1.991, 6.697], [-1.992, 1.991, 6.697], [-5.968, 7.958, 7.889], [-1.99, 3.979, 7.889], [-5.968, 3.979, 7.889], [-9.947, 7.958, 7.889], [1.989, 3.979, 7.889], [-8.142, 9.69, 10.994], [-3.752, 6.187, 10.858], [-7.919, 6.094, 10.968], [-0.254, 1.739, 10.953], [0.056, 5.946, 10.927], [-8.046, 7.872, 12.444], [-3.795, 4.125, 11.901], [-3.783, 8.156, 12.152], [3.72, 3.676, 12.152], [-0.155, 3.828, 11.973], [-6.048, 9.862, 12.034], [-1.826, 6.101, 12.185], [-5.774, 6.183, 11.956], [1.708, 1.681, 12.101], [-2.123, 1.846, 12.336], [-5.822, 7.997, 13.291], [-1.986, 4.024, 13.229], [-1.726, 8.211, 13.242], [-10.234, 7.738, 13.355], [1.733, 3.667, 13.338], [1.735, 8.157, 15.884], [-8.824, 10.884, 15.958], [-3.513, 9.605, 16.052], [-0.91, 8.854, 15.97], [-7.473, 15.537, 15.992], [-6.14, 10.263, 15.856], [-0.264, 6.214, 16.064], [-6.83, 12.901, 15.881], [-1.496, 11.606, 15.944], [-2.901, 6.848, 16.071], [-9.474, 13.541, 16.101], [-4.152, 12.242, 16.111], [-1.333, 7.397, 18.45], [-7.942, 13.98, 18.4], [-6.645, 8.682, 18.405], [-4.005, 8.002, 18.4], [1.348, 6.719, 18.402], [-5.311, 13.33, 18.408], [0.698, 9.345, 18.366], [-9.944, 12.014, 18.448], [-4.678, 10.672, 18.444], [-1.993, 10.022, 18.314], [-0.653, 4.712, 18.324], [-7.302, 11.333, 18.254], [-0.475, 10.488, 20.782], [-11.086, 13.14, 20.782], [-5.78, 11.814, 20.782], [-1.802, 5.846, 20.782], [-8.433, 12.477, 20.782], [-3.128, 11.151, 20.782], [-2.465, 8.498, 20.782], [-9.096, 15.13, 20.782], [-7.77, 9.825, 20.782], [0.188, 7.835, 20.782], [-6.444, 14.467, 20.782], [-5.117, 9.162, 20.782], [1.735, 8.277, 23.097], [-8.875, 10.93, 23.097], [-3.57, 9.604, 23.097], [-0.917, 8.94, 23.097], [-7.549, 15.572, 23.097], [-6.223, 10.267, 23.097], [-0.254, 6.288, 23.097], [-6.886, 12.919, 23.097], [-1.581, 11.593, 23.097], [-2.907, 6.951, 23.097], [-9.538, 13.583, 23.097], [-4.233, 12.256, 23.097]]}, "structure_relaxed_by_DFT": {"cell_angstrom": [[3.979, 3.979, 0.0], [-11.937, 7.958, 0.0], [0.0, 0.0, 28.597]], "elements": ["Pb", "Pb", "Pb", "Pb", "Pb", "O", "O", "O", "O", "O", "O", "O", "O", "O", "O", "Pb", "Pb", "Pb", "Pb", "Pb", "Pb", "Pb", "Pb", "Pb", "Pb", "O", "O", "O", "O", "O", "O", "O", "O", "O", "O", "Pb", "Pb", "Pb", "Pb", "Pb", "Pt", "Pt", "Pt", "Pt", "Pt", "Pt", "Pt", "Pt", "Pt", "Sn", "Sn", "Sn", "Pt", "Pt", "Pt", "Pt", "Pt", "Pt", "Pt", "Pt", "Pt", "Sn", "Sn", "Sn", "Pt", "Pt", "Pt", "Pt", "Pt", "Pt", "Pt", "Pt", "Pt", "Sn", "Sn", "Sn", "Pt", "Pt", "Pt", "Pt", "Pt", "Pt", "Pt", "Pt", "Pt", "Sn", "Sn", "Sn"], "positions_angstrom": [[-7.959, 9.948, 5.5], [-3.98, 5.969, 5.5], [-7.959, 5.969, 5.5], [-0.001, 1.99, 5.5], [-0.001, 5.969, 5.5], [-7.96, 7.96, 6.695], [-3.981, 3.981, 6.695], [-3.981, 7.96, 6.695], [-0.002, 0.002, 6.695], [-0.002, 3.981, 6.695], [-5.97, 9.948, 6.697], [-1.992, 5.97, 6.697], [-5.97, 5.97, 6.697], [1.987, 1.991, 6.697], [-1.992, 1.991, 6.697], [-5.968, 7.958, 7.889], [-1.99, 3.979, 7.889], [-5.968, 3.979, 7.889], [-9.947, 7.958, 7.889], [1.989, 3.979, 7.889], [-8.197, 9.633, 10.997], [-3.725, 6.213, 10.793], [-7.891, 6.121, 10.956], [-0.323, 1.676, 10.962], [0.074, 5.905, 10.895], [-8.065, 7.859, 12.48], [-3.763, 4.126, 11.77], [-3.731, 8.19, 12.12], [3.63, 3.594, 12.166], [-0.172, 3.772, 11.942], [-6.066, 9.874, 11.956], [-1.808, 6.109, 12.118], [-5.724, 6.225, 11.916], [1.63, 1.581, 12.112], [-2.154, 1.78, 12.381], [-5.777, 8.028, 13.265], [-2.013, 4.037, 13.208], [-1.663, 8.215, 13.172], [-10.298, 7.667, 13.341], [1.668, 3.586, 13.347], [1.713, 8.248, 15.911], [-8.859, 10.958, 15.855], [-3.552, 9.624, 15.983], [-0.926, 8.904, 15.908], [-7.511, 15.564, 15.923], [-6.172, 10.256, 15.793], [-0.245, 6.271, 15.951], [-6.813, 12.944, 15.819], [-1.528, 11.611, 15.932], [-2.903, 6.928, 16.097], [-9.499, 13.598, 16.103], [-4.168, 12.281, 16.078], [-1.326, 7.405, 18.431], [-7.934, 14.017, 18.379], [-6.645, 8.724, 18.387], [-4.016, 8.045, 18.442], [1.338, 6.745, 18.425], [-5.32, 13.363, 18.371], [0.67, 9.362, 18.368], [-9.94, 12.024, 18.434], [-4.695, 10.7, 18.417], [-2.014, 10.038, 18.244], [-0.652, 4.749, 18.243], [-7.313, 11.366, 18.203], [-0.449, 10.478, 20.771], [-11.059, 13.131, 20.771], [-5.754, 11.805, 20.771], [-1.775, 5.836, 20.771], [-8.407, 12.468, 20.771], [-3.102, 11.142, 20.771], [-2.438, 8.489, 20.771], [-9.07, 15.12, 20.771], [-7.744, 9.815, 20.771], [0.214, 7.826, 20.771], [-6.417, 14.457, 20.771], [-5.091, 9.152, 20.771], [1.762, 8.268, 23.086], [-8.849, 10.921, 23.086], [-3.544, 9.594, 23.086], [-0.891, 8.931, 23.086], [-7.523, 15.563, 23.086], [-6.196, 10.257, 23.086], [-0.228, 6.278, 23.086], [-6.86, 12.91, 23.086], [-1.554, 11.584, 23.086], [-2.88, 6.942, 23.086], [-9.512, 13.573, 23.086], [-4.207, 12.247, 23.086]]}, "notes_on_the_results": {"warnings": ["The ceramic's highest atom, from which the height is taken, is one Pb that stands 0.42 Å higher than the top of the bare face. It needn't have risen alone.", "The ceramic itself would cleave for less than the work of adhesion, at 0.38 J/m²."]}, "run_times": ["search of a film's placings with PET-MAD (88 atoms): 69 s on 16 vCPUs (AMD EPYC).", "r²SCAN+rVV10 relaxation of a slab, 5 runs (40 to 88 atoms): 32 to 366 s each on 16 vCPUs (AMD EPYC).", "r²SCAN+rVV10 levels of a slab (88 atoms): 64 s on 16 vCPUs (AMD EPYC)."]}